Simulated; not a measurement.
{"formula": "Ba8ZnIn2", "space_group": "C2/m", "property": "electric field gradients and quadrupole couplings", "method": {"name": "r²SCAN", "program": "dft", "known_error": "These runs use the DFT code's usual PAW data, as the ground state did."}, "notes": ["The gradients are for atoms at rest. Vzz is the tensor's principal value of largest size. A coupling is the size of eQVzz/h, for the isotope's tabulated quadrupole moment Q (Stone, IAEA, INDC(NDS)-0833, 2021). A site's number counts its element's sites in the structure's order.", "Spin–orbit coupling is left out, which can move the gradients at and beside In. In our tests it moved some heavy elements' by next to nothing, and Bi's in Bi₂Se₃ by over half.", "The gradients are those of the magnetic state, whose order, uneven filling of the orbitals or slight distortion can give a site a gradient or an asymmetry that the structure's symmetry forbids. Where it makes a site's atoms differ, the largest is given. An NQR line leaves out the hyperfine field of that order, which would split it.", "The remaining notes are on the crystal's structure and ground state.", "r²SCAN can give a metal moments that are too large, or that the real one lacks, and can choose the wrong order."], "caution": "Some of these results are doubtful; see the notes after them.", "values": {"sites": {"Ba1": {"Vzz_1e21_V_per_m2": 5.63, "asymmetry": 0.53, "isotope": "137Ba", "quadrupole_coupling_size_MHz": 32.2, "highest_NQR_line_MHz": 16.8}, "Ba2": {"Vzz_1e21_V_per_m2": -3.45, "asymmetry": 0.48, "isotope": "137Ba", "quadrupole_coupling_size_MHz": 19.7, "highest_NQR_line_MHz": 10.2}, "Ba3": {"Vzz_1e21_V_per_m2": -1.26, "asymmetry": 0.14, "isotope": "137Ba", "quadrupole_coupling_size_MHz": 7.18, "highest_NQR_line_MHz": 3.6}, "Ba4": {"Vzz_1e21_V_per_m2": -7.21, "asymmetry": 0.47, "isotope": "137Ba", "quadrupole_coupling_size_MHz": 41.1, "highest_NQR_line_MHz": 21.3}, "Zn": {"Vzz_1e21_V_per_m2": -1.83, "asymmetry": 0.6, "isotope": "67Zn", "quadrupole_coupling_size_MHz": 5.41, "highest_NQR_line_MHz": 1.53}, "In": {"Vzz_1e21_V_per_m2": -7.18, "asymmetry": 0.6, "Vzz_axis": "along b", "isotope": "115In", "quadrupole_coupling_size_MHz": 134, "highest_NQR_line_MHz": 21.7}}}, "structure": {"cell": {"a": 21.419, "b": 6.013, "c": 8.287, "beta": 108.2}, "sites": [["Ba", "4i", 0.0984, 0, 0.4311], ["Ba", "4i", 0.1606, 0, 0.9548], ["Ba", "4i", 0.2933, 0, 0.7021], ["Ba", "4i", 0.4718, 0, 0.2077], ["Zn", "2a", 0, 0, 0], ["In", "4i", 0.3163, 0, 0.2976]], "relaxed_in": "r²SCAN", "starting_structure": "a calculated one from the Alexandria database"}, "ground_state": {"method": "r²SCAN", "program": "dft", "energy_above_hull_meV_per_atom": null, "magnetic_order": "antiferromagnetic", "kind_of_order_is_decided_in_this_method": false}, "notes_on_the_results": {"notes": ["At Ba1, Ba2, Ba3, Ba4 and Zn, a coarser mesh of k-points may change the gradient by up to a quarter, or by 0.04 × 10²¹ V/m² where it is small.", "The remaining notes are on the crystal's structure and ground state.", "The magnetic order is undecided, since the lowest states are too close to rank with confidence.", "We don't give the energy above the hull, which is in doubt."]}, "run_times": {"this_property": ["r²SCAN single point with electric field gradients (22 atoms, 192 k-points, spin-polarised): 2.3 min on 16 vCPUs (Intel Xeon).", "r²SCAN single point with electric field gradients on a coarser k-mesh as a check (22 atoms, 100 k-points, spin-polarised): 3.0 min on 16 vCPUs (Intel Xeon).", "Together these used 85 vCPU-minutes."]}}